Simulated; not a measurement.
{"formula": "ReP2H8Br6", "space_group": "Fm-3m", "property": "refractive index and optical absorption", "method": {"name": "r²SCAN+rVV10 by independent particles, moved to HSE06's gap, without excitons, local fields, phonons or spin–orbit coupling", "program": "dft", "known_error": "We have no test on magnets, and in our tests on 54 other crystals with direct gaps over 1.2 eV, it missed the refractive index measured below the gap by 3% on average."}, "notes": ["In a magnet one shift for all transitions is crude, and those within an ion's own shell, which colour many such crystals, are missing. Its magnetic order, with its orbitals, has less symmetry than the given structure, and so adds to any difference between polarisations. Domains, or warmth, would average that part out. If p, d or f levels of Re form a band edge, spin–orbit coupling mixes them, which can brighten a weak or forbidden transition, though not one that parity forbids.", "Spin–orbit coupling, which is left out, may change the gap and this spectrum.", "The onsets share the error of HSE06's gap. In our one test on a magnet of a 4d or 5d metal HSE06's gap was about 2 eV wider than the measured one, and in 44 magnetic insulators of 3d metals it missed by 0.7 eV on average.", "The remaining notes are on the crystal's structure and ground state.", "Without a U, the gap in r²SCAN+rVV10 of a compound with moments on an open d shell can be several times too narrow.", "With spin–orbit coupling a gap in r²SCAN+rVV10 is usually too narrow, so it needn't be nearer the real one than the gap without.", "The magnetic orders were compared without spin–orbit coupling, which is strong on Re, and can change which is lowest.", "r²SCAN+rVV10 can choose the wrong magnetic order, or give one to a crystal that really has none."], "caution": "Some of these results are doubtful; see the notes after them.", "values": {"refractive_index_at_long_wavelengths": 1.98, "electronic_permittivity": 3.92, "refractive_index_at_589_nm": 2.06, "abbe_number": 15, "onset_of_direct_absorption_at_1_per_μm_eV": 3.08, "onset_above_band_gap_eV": 0.25, "onset_of_direct_absorption_at_10_per_μm_eV": 3.14, "direct_absorption_at_589_nm_per_μm": 0, "efficiency_of_an_ideal_solar_cell_0.5_μm_thick_by_direct_absorption_percent": 2.1}, "structure": {"cell": {"a": 10.841}, "sites": [["Re", "4a", 0, 0, 0], ["P", "8c", 0.25, 0.25, 0.25], ["H", "32f", 0.3244, 0.3244, 0.3244], ["Br", "24e", 0.2328, 0, 0]], "relaxed_in": "r²SCAN+rVV10", "starting_structure": "a calculated one, made by putting other elements into a structure from the Materials Project or the Crystallography Open Database and relaxing it with the learned potential PET-OMat"}, "ground_state": {"method": "r²SCAN+rVV10", "program": "dft", "energy_above_hull_meV_per_atom": 0, "magnetic_order": "antiferromagnetic"}, "notes_on_the_results": {"notes": ["Every transition is moved up by 0.98 eV, which makes the least direct gap 2.91 eV, as in HSE06. The band gap in HSE06 is 2.83 eV, and without phonons nothing is absorbed between the two.", "The transition across r²SCAN+rVV10's least direct gap is forbidden or nearly so: its Kane energy 2|p|²/m is under 0.01 eV. The first transition at that point whose mean Kane energy is 1 eV or more lies 1.30 eV higher.", "The polarisations' onsets lie close together: their spread, from where one reaches 1 per μm to where all do, is 0.01 eV.", "Up to 10 eV, the mean ε₂, smoothed by 0.1 eV, has 6 peaks, of which the lowest in energy and the most prominent are 0.74 at 3.2 eV, 4.2 at 4.3 eV, 7.3 at 6.9 eV and 3.7 at 8.9 eV.", "Sunlight (AM1.5G) offers 2.9 mA/cm² above the band gap of 2.83 eV, of which a film 500 nm thick on a mirror, with no reflection at its front, absorbs 0.9 by direct transitions. With only the radiative loss of a perfect absorber with that gap, a film's efficiency would be 2.1%.", "The order of its spins splits polarisations that the given structure makes alike, so the spread of the onsets is unsure, and the birefringence may owe something to that order.", "The remaining notes are on the crystal's structure and ground state.", "In its magnetic order, a distortion strains the crystal by up to 0.3%, which is averaged out in the structure that is given."]}, "run_times": {"this_property": ["HSE06 single point with band energies (34 atoms, 18 k-points, bands at 5 k-points, spin-polarised): 40 s on 16 vCPUs (Intel Xeon).", "r²SCAN+rVV10 single point with independent-particle optics (34 atoms, 64 k-points, 209 bands, k·p interpolation between the k-points, spin-polarised): 73 s on 16 vCPUs (Intel Xeon).", "r²SCAN+rVV10 single point with independent-particle optics (34 atoms, 64 k-points, 1 k-point for the optics, 63 empty bands, spin-polarised): 57 s on 16 vCPUs (Intel Xeon).", "Together these used 45 vCPU-minutes."]}}